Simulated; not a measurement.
{"title": "Selective deposition: H₂ [hydrogen] on what WCl₅ [tungsten pentachloride] leaves on amorphous Al₂O₃ with 7.2 OH per nm²", "notation": "A star marks what is bound to the surface. Where an atom is called the face's, it may be the fragment's.", "series": [{"series": "Selective deposition: H₂ [hydrogen] on what WCl₅ [tungsten pentachloride] leaves on each surface", "what_changes": "the surface"}, {"series": "Selective deposition: H₂ [hydrogen] on what each precursor leaves on amorphous Al₂O₃ with 7.2 OH per nm²", "what_changes": "the precursor"}, {"series": "Selective deposition: each co-reactant on what WCl₅ [tungsten pentachloride] leaves on amorphous Al₂O₃ with 7.2 OH per nm²", "what_changes": "the co-reactant"}], "method": {"slab": "The slab was cut from a glass that the learned potential PET-MAD-S 1.6 quenched from the melt, and that r²SCAN+rVV10 relaxed to zero stress. Its lower part is held, and carries three split water molecules. That potential placed the water, and annealed the slab, and r²SCAN+rVV10 then chose among several forms. It carries the product of the fastest first reaction that was found, O–H* + WCl₅ → O–WCl₄* + HCl. For this record DFT relaxed all but the 52 held atoms of the slab's 115 (Al₃₆WH₁₃O₆₁Cl₄), in a periodic cell of 10.36 by 10.70 Å at 90° (1.11 nm²) that is 30 Å high.", "dft": "Plane-wave PAW DFT in our DFT code, with a cutoff of 540 eV (around which the plane waves fade out), the Γ point alone, Gaussian smearing of 0.01 eV and a dipole correction. Each gas is one molecule in a box, at the same cutoff. Structures were converged on r²SCAN+rVV10's own forces, to 0.03 eV/Å unless a doubt says otherwise, by our optimiser, in which a learned potential only chooses the next point. Each energy is then a single point with a search for lower electronic states, magnetic ones included. The values in HSE06-D3(BJ), optB88-vdW, rev-vdW-DF2 and ωB97M-V are such single points on r²SCAN+rVV10's structures, and not those methods' own minima or saddles. VASP 6.6.1 repeated r²SCAN+rVV10's single points, with its own PAW datasets and a cutoff of 600 eV.", "search_for_poses": "The bound state is the lowest unreacted one that the searches for reactions met, so only places near the reacting sites were tried.", "search_for_reactions": "The sorts of reaction were chosen by rule, from the molecule's groups and the face's sites. Each was searched with the potential PET-MAD (PET-MAD-S 1.6, learned from r²SCAN without spin), with D3(BJ) added, from many docked starts at a few sites of each kind, by climbing from half-made bonds and by driving them. A second search with a learned potential proposed further paths. DFT followed the likeliest paths of the likeliest sorts, going by their tops and by how firmly their products are held. A product is its own path's, and a lower one may lie at another site. A saddle has a negative curvature in DFT, and was followed down on both sides. No barrier was searched for between the gas, the bound state and a path's own start. A lower path, or another reaction altogether, may exist.", "states": "All of these are r²SCAN+rVV10's, unless a key names another method. An atom's number is its place in the cell, and a bonded neighbour is any atom within about 1.3 times the sum of the covalent radii, which at a saddle can be a mere contact. Energies count from the surface before the step, with any arriving gas far away. An imaginary wavenumber is from DFT's curvature along a direction that the optimiser's model gave, so its size is a lower limit. Atoms' moments are Hirshfeld's. A slab's gap and edges are those of the whole thin slab at its k-points, surface states and underside included, so they aren't the material's own. Where a molecule has no bound empty level, its LUMO is a state of its box. The dipole is the whole cell's, and is positive where its positive end is on top. Lists of vibrations hold the other atoms still, and so can give a smaller imaginary one. Positions are those of the molecule and the atoms that hold it, with the vacuum along +z."}, "known_errors": ["This method's transition states missed our check against measurements: r²SCAN+rVV10 put 18 of 19, mostly of small molecules on silicon and metals, lower against the gas than experiments do, and was off by 0.38 eV on average (76% of their mean size, or 3.7 decades in a rate at 250 °C), and rev-vdW-DF2 by 0.30 eV (59%). A second check judged r²SCAN+rVV10's mean errors by pass marks that we fixed beforehand. Its measurements are mostly of small molecules, and its desorptions mostly of weakly bound ones, near 200 K. The 55 free-energy barriers to desorption from metals were 22% off, mostly too high, which passes, but is no better than guessing one value for all (rev-vdW-DF2 was 30% off, mostly too low, and misses). Without Au and Ag r²SCAN+rVV10's error is 32%, which would miss. The 31 on bare oxides and graphite were 18% off, which passes (rev-vdW-DF2 was 29% off, and misses). The 20 prefactors of desorption were 1.5 decades off, mostly too high, which only just passes, but is no better than guessing one value for all. The 16 free-energy barriers to a first reaction on metals were 26% off, mostly too low, which misses (rev-vdW-DF2 was 26% off, mostly too low, and misses). The 14 free-energy barriers to a layer's decomposition on metals were 51% off, mostly too high, which misses, and is no better than guessing one value for all (rev-vdW-DF2 was 50% off, and misses). The worst was four times too high, in a perfect layer that left its fragments no free site, and 3 more layers gave no value. The 10 chances that a precursor reacts at a collision were 4.2 decades off, too high in 8, which misses, and is no better than guessing one value for all (rev-vdW-DF2 was 4.0 decades off, too high in 8, and misses). About half of those references are our estimates from the dose that saturates a face, whereas the calculation is for its best site. The 12 chances that H₂ or CH₄ reacts at a collision with a metal were 1.6 decades off, too high in 12, which passes (rev-vdW-DF2 was 1.0 decades off, too high in 10, and passes). The 43 full layers' densities were 27% off, which misses. On metals the outcome was right for 42 of 43 molecules that react on heating, and 18 of 27 that leave whole, which misses. Another 5 of its slowest cases hadn't ended. No rate was checked for a precursor of Mo, Ru or Hf, on a native oxide, or for any precursor on a layer.", "In r²SCAN+rVV10, 39 bound states moved by 0.02 eV on average (1% of the binding), and by 0.2 eV at most. The tops of 34 fastest reactions moved by 0.11 eV (11% of the barrier): four were lower by 0.1 to 0.5 eV, and three were higher, the worst by 0.8 and 1.2 eV. Once a slower reaction's top fell by 0.5 eV, which made it the fastest. Both searches share their potentials and their rules for sites, so they can miss the same path.", "Outside the rates, energies are electronic ones, extrapolated to no smearing, with no zero-point, thermal or entropy terms and no spin–orbit coupling. They hold for this slab and coverage, and the slab's size wasn't varied for this case.", "The face is one ideal slab, without steps, defects or impurities other than any that its description names, and it carries one such molecule in each cell.", "These are calculated steps on ideal slabs, and no forecast of whether or where a film grows, even where the methods agree. A rule that we built on such steps called 22 of 50 published cases of selective deposition rightly (44%), where always saying “no selectivity” gets 25.", "The Al₂O₃ slab isn't in its lowest form. The values here count from the slab as it was prepared, unless they say otherwise."], "binding": {"value": {"quantity": "adsorption energy, which is negative where it binds. With its sign turned it's the barrier to desorption, if none lies in the way of adsorption", "eV": {"r²SCAN+rVV10": -0.02, "HSE06-D3(BJ)": -0.01, "optB88-vdW": 0.03, "rev-vdW-DF2": 0.05, "ωB97M-V": -0.08, "r²SCAN+rVV10 in VASP": -0.01}, "agreement": "The slab's 5 methods with dispersion disagree on the sign, and span 0.13 eV."}, "held_by": "no bond or hydrogen bond, going by distances", "shortest_distances_Å": {"its H to the face's W": 2.49}, "states": {"the surface alone": {"bonded_neighbours_Å": {"W111": "O109 1.74, Cl113 2.26, Cl114 2.27, Cl112 2.36, Cl115 2.39"}, "bader_charges_e": {"W111": 2.38}, "moments_muB": {"cell": 1.0, "W111": 0.75}, "gap_eV": {"r²SCAN+rVV10": 1.42, "HSE06-D3(BJ)": 2.53}, "band_edges_from_the_vacuum_eV": {"r²SCAN+rVV10": {"highest_filled": -5.91, "lowest_empty": -4.49}, "HSE06-D3(BJ)": {"highest_filled": -6.65, "lowest_empty": -4.12}}, "dipole_e_Å": -0.84}, "the free molecule": {"bonded_neighbours_Å": {"H116": "H117 0.74", "H117": "H116 0.74"}, "bader_charges_e": {"H116": 0.0, "H117": 0.0}, "homo_lumo_gap_eV": {"r²SCAN+rVV10": 10.91, "HSE06-D3(BJ)": 11.49}}, "the bound molecule": {"bonded_neighbours_Å": {"W111": "O109 1.73, Cl114 2.30, Cl112 2.32, Cl113 2.34, Cl115 2.37", "H116": "H117 0.75", "H117": "H116 0.75"}, "bader_charges_e": {"W111": 2.39, "H116": 0.01, "H117": 0.01, "sum over the atoms from the gas": 0.02}, "moments_muB": {"cell": 1.0, "W111": 0.75}, "gap_eV": {"r²SCAN+rVV10": 1.6, "HSE06-D3(BJ)": 2.67}, "dipole_e_Å": -0.77}}, "vibrations": {"method": "r²SCAN+rVV10, harmonic, with imaginary wavenumbers written as negative", "moving_atoms": "H2", "zero_point_energy_less_the_reactants_eV": 0.1, "wavenumbers_per_cm": [4253, 726, 329, 309, 288, 184]}, "positions_Å": "O109 3.10 8.33 16.81; W111 2.74 9.29 18.19; Cl112 0.76 8.34 18.95; Cl113 1.40 10.89 17.13; Cl114 3.83 8.35 19.98; Cl115 4.52 10.84 17.99; H116 2.40 10.65 20.26; H117 1.99 11.07 19.78"}, "reactions": [{"sort": "transfer of its hydrogen to the fragment's Cl", "equation": "WCl₄* + H₂ → WHCl₃* + HCl", "reacting_bonds": {"where_the_path's_search_began": "at the grafted W, with the molecule's hydrogen going straight to the Cl", "bonds_to_form": ["H117–Cl115", "W111–H116"], "bonds_to_break": ["H116–H117"], "bonds_free_to_break_or_stay": ["W111–Cl115"]}, "outcome": "One saddle was found on the path.", "values": [{"quantity": "barrier, from the bound molecule to the highest saddle", "eV": {"r²SCAN+rVV10": 1.02, "HSE06-D3(BJ)": 1.0, "optB88-vdW": 0.98, "rev-vdW-DF2": 0.94, "ωB97M-V": 1.23, "r²SCAN+rVV10 in VASP": 1.02}, "agreement": "The slab's 5 methods with dispersion span 0.29 eV, or 28% of r²SCAN+rVV10's value."}, {"quantity": "energy of the highest saddle, from the reactants apart", "eV": {"r²SCAN+rVV10": 1.0, "HSE06-D3(BJ)": 0.99, "optB88-vdW": 1.01, "rev-vdW-DF2": 1.0, "ωB97M-V": 1.15, "r²SCAN+rVV10 in VASP": 1.0}, "agreement": "The slab's 5 methods with dispersion agree on the sign, and span 0.16 eV, or 16% of r²SCAN+rVV10's value."}, {"quantity": "reaction energy with all the products on the surface, from the reactants apart", "eV": {"r²SCAN+rVV10": 0.53, "HSE06-D3(BJ)": 0.38, "optB88-vdW": 0.53, "rev-vdW-DF2": 0.57, "ωB97M-V": 0.37, "r²SCAN+rVV10 in VASP": 0.53}, "agreement": "The slab's 5 methods with dispersion agree on the sign, and span 0.20 eV, or 38% of r²SCAN+rVV10's value."}, {"quantity": "reaction energy with the by-product in the gas, from the reactants apart", "eV": {"r²SCAN+rVV10": 1.02, "HSE06-D3(BJ)": 0.89, "optB88-vdW": 1.05, "rev-vdW-DF2": 1.01, "ωB97M-V": 0.8, "r²SCAN+rVV10 in VASP": 1.02}, "agreement": "The slab's 5 methods with dispersion agree on the sign, and span 0.25 eV, or 25% of r²SCAN+rVV10's value."}, {"quantity": "desorption energy of the by-product, which includes the surface's relaxation afterwards, with no barrier searched for", "eV": {"r²SCAN+rVV10": 0.49, "HSE06-D3(BJ)": 0.51, "optB88-vdW": 0.52, "rev-vdW-DF2": 0.44, "ωB97M-V": 0.43, "r²SCAN+rVV10 in VASP": 0.49}, "agreement": "The slab's 5 methods with dispersion agree on the sign, and span 0.09 eV, or 18% of r²SCAN+rVV10's value."}], "states": [{"state": "the path's start", "is": "a minimum", "energy_eV": 0.03, "lengths_Å": {"H117–Cl115": 3.1, "W111–H116": 2.8, "H116–H117": 0.75, "W111–Cl115": 2.38}}, {"state": "the saddle", "is": "a saddle", "energy_eV": 1.0, "lengths_Å": {"H117–Cl115": 1.66, "W111–H116": 1.87, "H116–H117": 0.91, "W111–Cl115": 3.15}, "angles_deg": {"H116–H117–Cl115": 174, "W111–Cl115–H117": 39, "H117–H116–W111": 93, "Cl115–W111–H116": 55}, "imaginary_wavenumber_per_cm": 199, "bonded_neighbours_Å": {"W111": "O109 1.74, H116 1.87, H117 2.12, Cl112 2.27, Cl113 2.29, Cl114 2.31", "Cl115": "H117 1.66", "H116": "H117 0.91, W111 1.87", "H117": "H116 0.91, Cl115 1.66, W111 2.12"}, "bader_charges_e": {"W111": 2.34, "Cl115": -0.58, "H116": -0.27, "H117": 0.28}, "moments_muB": {"cell": 1.0, "W111": 0.75}, "gap_eV": {"r²SCAN+rVV10": 1.67, "HSE06-D3(BJ)": 2.68}, "dipole_e_Å": -0.63}, {"state": "the path's end", "is": "a minimum", "energy_eV": 0.53, "lengths_Å": {"H117–Cl115": 1.33, "W111–H116": 1.68, "H116–H117": 3.33, "W111–Cl115": 4.24}, "bonded_neighbours_Å": {"W111": "H116 1.68, O109 1.75, Cl112 2.30, Cl113 2.33, Cl114 2.37", "Cl115": "H117 1.33", "H116": "W111 1.68", "H117": "Cl115 1.33"}, "bader_charges_e": {"W111": 2.25, "Cl115": -0.4, "H116": -0.27, "H117": 0.37}, "moments_muB": {"cell": 1.0, "W111": 0.78}, "gap_eV": {"r²SCAN+rVV10": 1.72, "HSE06-D3(BJ)": 2.81}, "dipole_e_Å": -0.74}, {"state": "the surface after the step", "is": "a minimum", "lengths_Å": {"W111–H116": 1.68}, "bonded_neighbours_Å": {"W111": "H116 1.68, O109 1.75, Cl113 2.30, Cl112 2.32, Cl114 2.37", "H116": "W111 1.68"}, "bader_charges_e": {"W111": 2.25, "H116": -0.27}, "moments_muB": {"cell": 1.0, "W111": 0.77, "Cl113": 0.11}, "gap_eV": {"r²SCAN+rVV10": 1.65, "HSE06-D3(BJ)": 2.75}, "band_edges_from_the_vacuum_eV": {"r²SCAN+rVV10": {"highest_filled": -5.64, "lowest_empty": -3.99}, "HSE06-D3(BJ)": {"highest_filled": -6.34, "lowest_empty": -3.59}}, "dipole_e_Å": -0.8}, {"state": "the leaving gas", "is": "a molecule of HCl", "lengths_Å": {"H117–Cl115": 1.28}, "bonded_neighbours_Å": {"Cl115": "H117 1.28", "H117": "Cl115 1.28"}, "bader_charges_e": {"Cl115": -0.29, "H117": 0.29}, "homo_lumo_gap_eV": {"r²SCAN+rVV10": 7.77, "HSE06-D3(BJ)": 8.29}}], "vibrations_at_its_top": {"method": "r²SCAN+rVV10, harmonic, with imaginary wavenumbers written as negative", "moving_atoms": "H3Cl2W", "zero_point_energy_less_the_reactants_eV": 0.13, "wavenumbers_per_cm": [3355, 2215, 1542, 1155, 1081, 854, 675, 645, 462, 385, 284, 213, 122, 121, 98, 83, 58, -187]}, "positions_Å": {"the saddle": "O109 3.06 8.37 16.79; W111 3.71 7.84 18.31; Cl112 2.88 5.73 18.43; Cl113 2.25 8.52 19.94; Cl114 5.81 6.96 17.95; Cl115 4.91 10.72 17.83; H116 4.79 8.78 19.51; H117 4.88 9.49 18.95", "the surface after the step": "O109 3.08 8.38 16.78; W111 4.13 7.99 18.12; Cl112 6.16 6.87 18.08; Cl113 3.12 6.06 18.83; Cl114 5.35 10.03 18.03; H116 3.50 8.67 19.52"}}], "rates": {"about": "Rates are by transition-state theory, from each named method's energies on r²SCAN+rVV10's structures, with a value for each temperature. The spread is the range of the methods' logarithms. rev-vdW-DF2 and optB88-vdW are close kin, so their agreement shows little. Gases are ideal, with their translation, rigid rotation, symmetry number and spin. Calculated vibrations are r²SCAN+rVV10's harmonic ones, of the whole molecule and of the surface's light atoms that it engages. A small imaginary one counts as real, and any under 50 cm⁻¹ is raised to that. Every site is taken to cover 0.2 nm², to match the calculated one, to ignore its neighbours and to trap each molecule that strikes it while it's empty. Desorption follows from that by detailed balance. “At once” marks a constant over kT/h, about 10¹³ s⁻¹, where this theory fails and no spread is given. A reaction's rate is how fast an unreacted site is converted for good, if that were its only reaction. A product can fall back until its by-product leaves, or until a further step uses it up, which is assumed to take a second. Only the time that a site spends unreacted is counted, so a rate can exceed that step's. The rate includes the wait for a molecule, so it can't exceed the collisions, and methods that all reach that limit may still differ on the barrier. Tunnelling, other conformers and a weakly bound molecule's free gliding are left out, so the spread isn't the whole error. These are single steps on an ideal face, and not rates of growth.", "celsius": [150, 250, 350, 450], "gas_pressure_Pa": 10, "log10_collisions_with_a_site_per_second": [5.3, 5.2, 5.2, 5.1], "the_whole_molecule": {"vibrations": "calculated", "entropy_of_adsorption_J_per_mol_K_at_250_C_and_1_bar": -99, "desorption": {"log10_rate_constant_per_second": {"r²SCAN+rVV10": ["at once", "at once", "at once", "at once"], "rev-vdW-DF2": ["at once", "at once", "at once", "at once"], "optB88-vdW": ["at once", "at once", "at once", "at once"], "HSE06-D3(BJ)": ["at once", "at once", "at once", "at once"], "ωB97M-V": ["at once", "at once", "at once", "at once"]}}, "log10_share_of_sites_taken_if_it_did_not_react": {"r²SCAN+rVV10": [-9.9, -9.8, -9.7, -9.6], "rev-vdW-DF2": [-10.8, -10.5, -10.2, -10.1], "optB88-vdW": [-10.5, -10.3, -10.1, -9.9], "HSE06-D3(BJ)": [-9.9, -9.8, -9.7, -9.6], "ωB97M-V": [-9.1, -9.2, -9.1, -9.1], "spread": [1.7, 1.3, 1.1, 1.0]}}, "reactions": [{"equation": "WCl₄* + H₂ → WHCl₃* + HCl", "vibrations": "calculated", "over_its_transition_state_from_the_bound_molecule": {"log10_prefactor_per_second_at_250_C": 11.7, "arrhenius_activation_energy_eV_at_250_C": {"r²SCAN+rVV10": 0.99, "rev-vdW-DF2": 0.91, "optB88-vdW": 0.94, "HSE06-D3(BJ)": 0.97, "ωB97M-V": 1.2}, "log10_rate_constant_per_second": {"r²SCAN+rVV10": [-0.1, 2.2, 3.7, 4.8], "rev-vdW-DF2": [0.8, 2.9, 4.3, 5.3], "optB88-vdW": [0.5, 2.6, 4.1, 5.1], "HSE06-D3(BJ)": [0.1, 2.4, 3.9, 4.9], "ωB97M-V": [-2.6, 0.2, 2.0, 3.3], "spread": [3.4, 2.7, 2.3, 2.0]}}, "log10_reverse_rate_constant_per_second": {"r²SCAN+rVV10": [6.9, 8.0, 8.7, 9.2], "rev-vdW-DF2": [7.4, 8.4, 9.0, 9.5], "optB88-vdW": [6.8, 7.9, 8.6, 9.1], "HSE06-D3(BJ)": [5.2, 6.6, 7.5, 8.2], "ωB97M-V": [3.3, 5.0, 6.2, 7.0], "spread": [4.1, 3.4, 2.8, 2.5]}, "desorption_of_its_by_product": {"log10_prefactor_per_second_at_250_C": 15.2, "arrhenius_activation_energy_eV_at_250_C": {"r²SCAN+rVV10": 0.42, "rev-vdW-DF2": 0.38, "optB88-vdW": 0.46, "HSE06-D3(BJ)": 0.44, "ωB97M-V": 0.36}, "log10_rate_constant_per_second": {"r²SCAN+rVV10": [10.2, 11.2, 11.8, 12.2], "rev-vdW-DF2": [10.7, 11.6, 12.2, 12.5], "optB88-vdW": [9.8, 10.8, 11.5, 12.0], "HSE06-D3(BJ)": [9.9, 10.9, 11.6, 12.1], "ωB97M-V": [10.9, 11.8, 12.3, 12.7], "spread": [1.1, 1.0, 0.8, 0.7]}}, "log10_chance_that_a_colliding_molecule_reacts_before_it_leaves": {"r²SCAN+rVV10": [-15.2, -12.8, -11.1, -9.9], "rev-vdW-DF2": [-15.2, -12.7, -11.1, -9.9], "optB88-vdW": [-15.3, -12.8, -11.2, -10.0], "HSE06-D3(BJ)": [-15.1, -12.7, -11.0, -9.8], "ωB97M-V": [-16.9, -14.2, -12.3, -10.9], "spread": [1.8, 1.5, 1.3, 1.1]}, "log10_rate_per_site_per_second": {"r²SCAN+rVV10": [-10.0, -7.6, -6.0, -4.8], "rev-vdW-DF2": [-9.9, -7.5, -5.9, -4.7], "optB88-vdW": [-10.0, -7.6, -6.0, -4.8], "HSE06-D3(BJ)": [-9.8, -7.4, -5.8, -4.7], "ωB97M-V": [-11.7, -9.0, -7.1, -5.8], "spread": [1.9, 1.6, 1.3, 1.1]}}]}, "run_times": ["r²SCAN+rVV10 relaxation in our DFT code, with the learned potential PET-MAD choosing the steps, 5 runs (115 to 117 atoms): 80 to 465 s each on 16 vCPUs (AMD EPYC, Intel Xeon).", "r²SCAN+rVV10 single point in our DFT code, with a search for lower electronic states, 8 runs (115 to 117 atoms): 96 to 361 s each on 16 vCPUs (AMD EPYC, Intel Xeon).", "r²SCAN+rVV10 relaxation of a molecule in our DFT code, with the learned potential PET-MAD choosing the steps, 2 runs (2 atoms): 13 to 31 s each on 8 vCPUs (AMD EPYC, Intel Xeon).", "r²SCAN+rVV10 single point of a molecule in our DFT code, with a search for lower electronic states, 2 runs (2 atoms): 18 to 26 s each on 8 vCPUs (AMD EPYC, Intel Xeon).", "search for the step's paths with the learned potential PET-MAD and D3(BJ) (117 atoms): 2,579 s on 16 vCPUs (AMD EPYC).", "first guesses at the step's saddles with the learned potential PET-MAD and D3(BJ) (117 atoms): 745 s on 16 vCPUs (AMD EPYC).", "searches for saddles and their ends with a learned potential, and not DFT, 3 runs (117 atoms): 29 to 123 s each on one shared H100.", "checks of the proposed structures with the learned potential PET-MAD and D3(BJ) (117 atoms): 376 s on 8 vCPUs (Intel Xeon).", "r²SCAN+rVV10 search for saddles and their ends in our DFT code, with the learned potential PET-MAD choosing the steps (117 atoms): 1,231 s on 32 vCPUs (Intel Xeon).", "anneals by molecular dynamics, and relaxations with a learned potential, and not DFT (115 atoms): 68 s on one shared H100.", "rev-vdW-DF2 single point of a molecule in our DFT code, with a search for lower electronic states, 2 runs (2 atoms): 10 to 19 s each on 8 vCPUs (AMD EPYC).", "optB88-vdW single point of a molecule in our DFT code, with a search for lower electronic states, 2 runs (2 atoms): 10 to 19 s each on 8 vCPUs (AMD EPYC).", "HSE06-D3(BJ) single point of a molecule in our DFT code, with a search for lower electronic states, 2 runs (2 atoms): 9 to 13 s each on 8 vCPUs (AMD EPYC).", "ωB97M-V single point of a molecule in our DFT code, with a search for lower electronic states, 2 runs (2 atoms): 25 to 46 s each on 8 vCPUs (AMD EPYC).", "rev-vdW-DF2 single point in our DFT code, with a search for lower electronic states (115 atoms): 61 s on 16 vCPUs (AMD EPYC).", "optB88-vdW single point in our DFT code, with a search for lower electronic states (115 atoms): 422 s on 16 vCPUs (Intel Xeon).", "HSE06-D3(BJ) single point in our DFT code, with a search for lower electronic states (115 atoms): 224 s on 16 vCPUs (AMD EPYC).", "ωB97M-V single point in our DFT code, with a search for lower electronic states (115 atoms): 857 s on 16 vCPUs (AMD EPYC).", "rev-vdW-DF2 single points on 4 structures in our DFT code, with a search for lower electronic states (117 atoms): 902 s on 16 vCPUs (Intel Xeon).", "optB88-vdW single points on 4 structures in our DFT code, with a search for lower electronic states (117 atoms): 1,994 s on 16 vCPUs (Intel Xeon).", "HSE06-D3(BJ) single points on 4 structures in our DFT code, with a search for lower electronic states (117 atoms): 734 s on 16 vCPUs (AMD EPYC).", "ωB97M-V single points on 4 structures in our DFT code, with a search for lower electronic states (117 atoms): 3,328 s on 16 vCPUs (AMD EPYC).", "r²SCAN+rVV10 force constants by finite differences in our DFT code, 7 runs (115 to 117 atoms): 210 to 1,110 s each on 16 vCPUs (AMD EPYC, Intel Xeon).", "r²SCAN+rVV10 force constants by finite differences in our DFT code, 2 runs (2 atoms): 25 to 184 s each on 8 vCPUs (AMD EPYC, Intel Xeon)."]}